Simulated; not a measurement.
{"formula": "C12H16FNO4", "space_group": "P-1", "property": "orbital make-up of the electronic states", "method": {"name": "r²SCAN+rVV10, with Löwdin's projections of the states", "program": "our DFT code", "known_error": "In our tests on 61 crystals, our DFT code and VASP agreed within 0.05 eV on a centre and 1 point on a share nine times in ten, but another choice of orbitals often changes a share by 10 to 60% of itself, and typically moves a centre by 0.1 eV, or by 0.3 for an early metal's d and 0.7 for a metal's p."}, "notes": ["Our DFT code projects the states on free atoms' orbitals, made orthogonal by Löwdin's method, and our own script averages over energy, so counts and shares are approximate.", "A shell's centre is the mean energy of the middle 80% of its filled states, over all its element's atoms, and its marks are the means around their 10% and 90% points. Its count includes its share of the bonds, so a formally empty shell has one too.", "Energies are from the valence-band top, and states are counted down to −12 eV. A shell may have gaps between its marks, so its centre is a mean and needn't be a level. Weight in a distant band can pull a mark far out, and the centre too.", "The shares of the highest filled and the lowest empty state are means over any states that are degenerate with them. Those within 0.3 eV can differ, since a flatter band nearby can outweigh that state.", "The rest of the states lies in shells that aren't named, such as most elements' outer s, or in no orbital, as between the atoms.", "The remaining notes are on the crystal's structure and ground state.", "In a crystal of molecules, the gap in r²SCAN+rVV10 was typically 35 to 45% narrower than by G₀W₀ in our tests."], "caution": "Some of these results are doubtful; see the notes after them.", "structure": {"cell": {"a": 5.599, "b": 10.015, "c": 10.307, "alpha": 89.82, "beta": 84.3, "gamma": 82.34}, "sites": [["C", "2i", 0.0024, 0.2743, 0.2304], ["C", "2i", 0.0178, 0.6656, 0.3575], ["C", "2i", 0.037, 0.7, 0.226], ["C", "2i", 0.0727, 0.0285, 0.2249], ["C", "2i", 0.1764, 0.2718, 0.1075], ["C", "2i", 0.1996, 0.5749, 0.4052], ["C", "2i", 0.2418, 0.6476, 0.1445], ["C", "2i", 0.2407, 0.036, 0.1021], ["C", "2i", 0.3574, 0.1918, 0.5963], ["C", "2i", 0.3999, 0.5198, 0.3239], ["C", "2i", 0.4193, 0.5592, 0.1949], ["C", "2i", 0.4447, 0.8435, 0.5154], ["H", "2i", 0.0164, 0.3618, 0.2905], ["H", "2i", 0.054, 0.8582, 0.6106], ["H", "2i", 0.1126, 0.976, 0.7982], ["H", "2i", 0.1016, 0.2318, 0.815], ["H", "2i", 0.1265, 0.3588, 0.0473], ["H", "2i", 0.1327, 0.9423, 0.2839], ["H", "2i", 0.1842, 0.7243, 0.792], ["H", "2i", 0.1802, 0.5465, 0.5066], ["H", "2i", 0.2397, 0.1567, 0.3383], ["H", "2i", 0.2325, 0.9499, 0.0389], ["H", "2i", 0.2619, 0.6752, 0.0428], ["H", "2i", 0.2869, 0.0986, 0.6274], ["H", "2i", 0.3613, 0.2749, 0.1336], ["H", "2i", 0.4278, 0.0345, 0.1266], ["H", "2i", 0.438, 0.2333, 0.677], ["H", "2i", 0.4635, 0.5542, 0.6406], ["O", "2i", 0.1691, 0.2865, 0.5535], ["O", "2i", 0.1717, 0.1544, 0.0302], ["O", "2i", 0.2441, 0.896, 0.4821], ["O", "2i", 0.4903, 0.8208, 0.6313], ["N", "2i", 0.0676, 0.1508, 0.306], ["F", "2i", 0.3803, 0.4913, 0.8837]], "relaxed_in": "r²SCAN+rVV10", "starting_structure": "a measured one from the Crystallography Open Database"}, "values": {"filled_shells": {"C 2p": {"electrons_per_atom": 2.7, "centre_eV": -5.44, "lower_mark_eV": -9.3, "upper_mark_eV": -1.6}, "H 1s": {"electrons_per_atom": 0.7, "centre_eV": -5.93, "lower_mark_eV": -10.1, "upper_mark_eV": -2.9}, "O 2p": {"electrons_per_atom": 4.5, "centre_eV": -3.57, "lower_mark_eV": -7.8, "upper_mark_eV": -0.7}, "N 2p": {"electrons_per_atom": 3.7, "centre_eV": -7.1, "lower_mark_eV": -10.8, "upper_mark_eV": -3.2}, "F 2p": {"electrons_per_atom": 5.2, "centre_eV": -6.05, "lower_mark_eV": -9.2, "upper_mark_eV": -3.3}}, "shares_within_0.3_eV_of_the_valence_band_top_percent": {"C 2p": 63, "O 2p": 28, "F 2p": 6, "H 1s": 3, "the rest": 1}, "shares_within_0.3_eV_of_the_conduction_band_bottom_percent": {"C 2p": 90, "H 1s": 1, "O 2p": 1, "the rest": 7}, "shares_of_the_highest_filled_state_percent": {"C 2p": 59, "O 2p": 31, "F 2p": 5, "H 1s": 3, "the rest": 1}, "shares_of_the_lowest_empty_state_percent": {"C 2p": 89, "O 2p": 2, "H 1s": 1, "the rest": 7}}, "ground_state": {"method": "r²SCAN+rVV10", "program": "our DFT code", "energy_above_hull_meV_per_atom": 223, "magnetic_order": "none"}, "notes_on_the_results": {"notes": ["What a shell has below the lowest energy that is counted, as in the 2s bands of N, O and F, is left out, so its count can be short. That limit may run through a band here, so the marks and centres of H 1s and N 2p may depend on it.", "The remaining notes are on the crystal's structure and ground state.", "Its volume ends 7% smaller than in the measured structure from which it began. The calculation leaves out thermal and zero-point expansion."]}, "run_times": {"this_property": ["Our DFT code, r²SCAN+rVV10 single point with density of states (68 atoms, 45 k-points, 360-point k-mesh for the density of states): 1.9 min on 16 vCPUs (AMD EPYC)."]}}